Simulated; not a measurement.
{"formula": "LiYCu2P2", "space_group": "P-3m1", "property": "Seebeck coefficient against doping and temperature", "of": {"carriers": "electrons"}, "method": {"name": "Boltzmann equation at a constant relaxation time, on HSE06's bands with spin–orbit coupling, as our own script fitted them to its levels and r²SCAN's", "program": "The DFT code and BoltzTraP2 26.3.1", "known_error": "In our tests on five undoped semimetals at 300 K, it had the wrong sign in two, and missed the measured coefficients by 8 to 79 μV/K, while it gave another, Fe₂VAl, a false gap of about 1 eV. In later tests with the DFT code on ScAs and WSi₂, whose bands overlap by over 1 eV, it had the right signs, and missed their small coefficients by up to 7 μV/K. Our only test on a doped crystal whose bands overlap by over 0.1 eV in r²SCAN was Cu₃SbSe₄, which is really a semiconductor, and there it missed measured coefficients by up to 370 μV/K."}, "notes": ["BoltzTraP2 interpolated the bands from 711 k-points that symmetry leaves distinct, and misses further points near the edges by about 1 meV.", "Each mass is that of one parabolic band with as many electrons and the same conductivity or Seebeck coefficient. Those are of the electrons alone, and count the undoped crystal's own among them.", "The values without an axis are for grains of all orientations side by side.", "While one sign of carrier conducts, the coefficient depends on how the relaxation time changes with energy, and not on its length. The second set of values has scattering in proportion to the density of states, which in doped crystals missed measurements by more, nearly always falling short, and sometimes had the wrong sign. Among undoped semimetals it had the measured sign in CoSi, NbP, NbAs, TaAs and ScAs, but on r²SCAN's bands not in Fe₂VAl.", "Doping only moves the Fermi level in the static crystal's bands, which is crude at 10²¹ per cm³. Phonon drag and polarons are left out, and whether the crystal can be so doped or so heated isn't calculated."], "caution": "Some of these results are doubtful; see the notes after them.", "structure": {"cell": {"a": 3.964, "c": 6.599}, "sites": [["Li", "1a", 0, 0, 0], ["Y", "1b", 0, 0, 0.5], ["Cu", "2d", "1/3", "2/3", 0.1689], ["P", "2d", "1/3", "2/3", 0.7634]], "relaxed_in": "r²SCAN", "starting_structure": "a calculated one from the Materials Project"}, "values": {"net_doping_per_cm3": [1e+18, 1e+19, 1e+20, 1e+21], "seebeck_coefficient_microvolt_per_K": {"300 K": [-13, -13, -15, -17], "600 K": [-21, -21, -27, -34], "900 K": [-22, -23, -33, -48]}, "seebeck_coefficient_with_scattering_by_density_of_states_microvolt_per_K": {"300 K": [-6, -6, -7, -2], "600 K": [-9, -9, -12, -6], "900 K": [-11, -11, -15, -9]}, "seebeck_coefficient_by_axis_microvolt_per_K": {"a": {"300 K": [1, 0, -3, -20], "600 K": [2, 2, -7, -39], "900 K": [6, 5, -8, -55]}, "c": {"300 K": [-36, -36, -32, -14], "600 K": [-62, -62, -59, -28], "900 K": [-73, -74, -74, -41]}}, "conductivity_over_relaxation_time_1e18_per_ohm_m_s": {"300 K": [39, 39, 42, 97], "600 K": [41, 41, 44, 96], "900 K": [44, 44, 47, 95]}, "conductivity_over_relaxation_time_by_axis_1e18_per_ohm_m_s": {"a": {"300 K": [38, 38, 38, 78], "600 K": [39, 39, 40, 77], "900 K": [43, 42, 43, 77]}, "c": {"300 K": [42, 43, 51, 140], "600 K": [43, 44, 52, 130], "900 K": [46, 47, 54, 130]}}, "undoped_seebeck_coefficient_microvolt_per_K": {"300 K": -13, "600 K": -20, "900 K": -22}, "undoped_seebeck_coefficient_with_scattering_by_density_of_states_microvolt_per_K": {"300 K": -6, "600 K": -9, "900 K": -11}, "undoped_seebeck_coefficient_by_axis_microvolt_per_K": {"a": {"300 K": 1, "600 K": 2, "900 K": 6}, "c": {"300 K": -36, "600 K": -62, "900 K": -73}}, "undoped_conductivity_over_relaxation_time_1e18_per_ohm_m_s": {"300 K": 39, "600 K": 40, "900 K": 44}, "undoped_conductivity_over_relaxation_time_by_axis_1e18_per_ohm_m_s": {"a": {"300 K": 38, "600 K": 39, "900 K": 43}, "c": {"300 K": 42, "600 K": 43, "900 K": 46}}, "undoped_carriers_of_each_sign_per_cm3": {"300 K": 1.4e+20, "600 K": 1.5e+20, "900 K": 1.8e+20}, "fermi_level_above_the_conduction_band_bottom_eV": {"300 K": [0.18, 0.18, 0.22, 0.55], "600 K": [0.18, 0.18, 0.22, 0.54], "900 K": [0.17, 0.18, 0.22, 0.53]}, "conductivity_mass_in_electron_masses": {"300 K": [0.17, 0.18, 0.19, 0.29], "600 K": [0.19, 0.19, 0.2, 0.29], "900 K": [0.2, 0.2, 0.21, 0.3]}, "seebeck_mass_in_electron_masses": {"300 K": [0.48, 0.48, 0.49, 0.58], "600 K": [0.5, 0.5, 0.51, 0.58], "900 K": [0.51, 0.52, 0.52, 0.59]}, "highest_power_factor_over_relaxation_time_1e10_W_per_m_K2_s": {"300 K": 3.2, "600 K": 11, "900 K": 22}, "doping_at_that_power_factor_per_cm3": {"300 K": 7e+20, "600 K": 9e+20, "900 K": 1e+21}, "seebeck_coefficient_at_that_power_factor_microvolt_per_K": {"300 K": -20, "600 K": -36, "900 K": -48}, "overlap_of_these_bands_eV": 0.43}, "ground_state": {"method": "r²SCAN", "program": "dft", "energy_above_hull_meV_per_atom": 0, "magnetic_order": "none"}, "notes_on_the_results": {"notes": ["The bands are r²SCAN's, corrected by a fit to HSE06's own levels at 55 k-points. Near the edges the fit misses a point that is left out of it by about 1 meV, on average.", "The bands have an overlap of 0.43 eV, against an overlap of 0.63 eV in r²SCAN with spin–orbit coupling. A narrow gap or an overlap can change much with the method, and these results with it.", "Within 0.3 eV of their bottom, the conduction bands have minima at L (3 valleys). Valleys with a barrier of under 15 meV between them count as one.", "If the real crystal has a gap, even HSE06 may leave it too narrow or closed, since the structure was relaxed without one, which can move the bonds that set it.", "The undoped crystal's own electrons and holes change the coefficient by 10 μV/K or more up to 10²⁰ per cm³ at 300 K, up to 10²⁰ at 600 K and up to 10²⁰ at 900 K, and the second set's often at heavier doping and lower temperature too. Those values hang on the overlap, and on giving electrons and holes the same relaxation time.", "The undoped values hang on the overlap, and the coefficient above all on the assumption that electrons and holes have the same relaxation time.", "The highest power factor is sought among the dopings of 10¹⁷ to 10²¹ per cm³ that give the coefficient the carriers' own sign, and leave the Fermi level within 0.5 eV of the overlap. At 900 K it is still rising at one of those limits. At 300, 600 and 900 K its coefficient is under 100 μV/K in size, so the carriers' own conduction of heat would leave a poor thermoelectric."]}, "run_times": {"this_property": ["r²SCAN+SOC single point with band energies, 10 runs (6 atoms, 756 k-points): from 7 s (bands at 31 k-points) to 16 s (bands at 127 k-points) on 16 vCPUs (AMD EPYC), summing to 2.0 min.", "Gaussian-process model of a hybrid's correction to the bands, 3 runs: 2 s each on 4 vCPUs (AMD EPYC), summing to 6 s.", "HSE06+SOC single point with band energies, 2 runs (6 atoms, 75 k-points, light settings): 59 s (bands at 24 k-points) and 70 s (bands at 19 k-points) on 16 vCPUs (AMD EPYC).", "BoltzTraP2, band interpolation and Boltzmann transport (6 atoms, 6 bands, 711 irreducible k-points): 35 s on 4 vCPUs (AMD EPYC).", "BoltzTraP2, band interpolation and search for valleys (6 atoms, 6 bands, 711 irreducible k-points): 32 s on 4 vCPUs (AMD EPYC).", "Together these used 71 vCPU-minutes."]}}